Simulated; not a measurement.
{"formula": "Ba2LaPaAs4", "space_group": "P2/m", "property": "refractive index and optical absorption", "method": {"name": "r²SCAN with spin–orbit coupling, by independent particles, with the shift that would give HSE06's gap without the coupling, and without excitons, local fields or phonons", "program": "dft", "known_error": "In our tests it missed 15 measured gaps of compounds of Tl, Pb or Bi by 0.4 eV on average, mostly too low, and eight refractive indices were 4% too high."}, "notes": ["Each transition is smeared by 0.1 eV, which limits how well an onset is placed.", "The remaining notes are on the crystal's structure and ground state.", "Few compounds of Pa have been made, so a missing competing phase is likelier than usual."], "caution": "The crystal's structure or ground state is in some doubt; see the notes after the results.", "values": {"refractive_index_at_long_wavelengths": 3.54, "electronic_permittivity": 12.5, "refractive_index_at_589_nm": 3.28, "refractive_index_at_589_nm_by_polarisation": {"at 8° from c": 3.21, "along b": 3.29, "nearly perpendicular to the bc plane": 3.34}, "birefringence_at_long_wavelengths": 0.223, "birefringence_at_589_nm": 0.133, "abbe_number": null, "onset_of_direct_absorption_at_1_per_μm_eV": 0.74, "onset_above_band_gap_eV": 0.3, "onset_of_direct_absorption_at_10_per_μm_eV": 1.25, "direct_absorption_at_589_nm_per_μm": 28, "efficiency_of_an_ideal_solar_cell_0.5_μm_thick_by_direct_absorption_percent": 10.1}, "structure": {"cell": {"a": 7.604, "b": 4.398, "c": 7.873, "beta": 108.74}, "sites": [["Ba", "1a", 0, 0, 0], ["Ba", "1e", 0.5, 0.5, 0], ["La", "1f", 0, 0.5, 0.5], ["Pa", "1g", 0.5, 0, 0.5], ["As", "2m", 0.2581, 0, 0.7115], ["As", "2n", 0.2804, 0.5, 0.2939]], "relaxed_in": "r²SCAN+rVV10", "starting_structure": "a calculated one from the Alexandria database"}, "ground_state": {"method": "r²SCAN+rVV10", "program": "dft", "energy_above_hull_meV_per_atom": 4, "magnetic_order": "none"}, "notes_on_the_results": {"notes": ["Every transition is moved up by 0.10 eV, which without the coupling would make the least direct gap 0.60 eV, as in HSE06. The coupling narrows r²SCAN's least direct gap by 0.09 eV, to 0.42 eV, which the shift makes 0.51 eV. It narrows r²SCAN's band gap by 0.03 eV, and the same change turns the 0.47 eV in HSE06 into 0.44 eV.", "Some polarisation reaches 1 per μm at 0.68 eV, and at 0.96 eV all of them do, a spread of 0.28 eV. The first polarisation lies at 54° from c and the last at 34° from c, 87° apart.", "Up to 8 eV, the mean ε₂, smoothed by 0.1 eV, has peaks of 10 at 1.6 eV and 9.0 at 5.6 eV.", "Light of 589 nm lies above the direct gap, so the index there is the real part of a complex one, which we haven't tested and which can change fast with the wavelength. The mean index doesn't rise from 656 nm to 486, where it is 3.24 and 2.94, so it has no Abbe number.", "Sunlight (AM1.5G) offers 66.8 mA/cm² above the band gap of 0.44 eV, of which a film 500 nm thick on a mirror, with no reflection at its front, absorbs 59.1 by direct transitions. With only the radiative loss of a perfect absorber with that gap, a film's efficiency would be 10.1%.", "Without the coupling, by the same functional and shift, absorption would reach 1 per μm at 0.78 eV, which is 0.31 eV above its band gap of 0.47 eV; the spread between polarisations would be 0.30 eV; at 589 nm the absorption would be 33 per μm and the index 3.27; a film's efficiency would be 11.1%.", "r²SCAN misplaces the f levels of La and Pa, so the transitions from or to them are unreliable.", "The remaining notes are on the crystal's structure and ground state.", "In r²SCAN+rVV10, a gap as narrow as this crystal's is often half the real one, or less."]}, "run_times": {"this_property": ["r²SCAN single point, 2 runs (8 atoms): 6 s (36 k-points) and 11 s (144 k-points) on 4 vCPUs (AMD EPYC).", "r²SCAN single point with band energies (8 atoms, 96 k-points, bands at 162 k-points): 19 s on 16 vCPUs (Intel Xeon).", "r²SCAN single point with band energies (8 atoms, 96 k-points, bands at 21 k-points): 10 s on 4 vCPUs (AMD EPYC).", "HSE06 single point with band energies (8 atoms, 54 k-points, bands at 5 k-points): 1.7 min on 16 vCPUs (AMD EPYC).", "r²SCAN+SOC single point with band energies (8 atoms, 54 k-points, with a search for the band edges over many further k-points): 17 s on 16 vCPUs (Intel Xeon).", "r²SCAN+SOC ground state and band symmetries (8 atoms, 96 k-points): 1.7 min on 16 vCPUs (Intel Xeon).", "r²SCAN+SOC single point with independent-particle optics (8 atoms, 180 k-points, 1,440-point k-mesh for the optics, 156 empty bands): 36 min on 32 vCPUs (Intel Xeon).", "r²SCAN single point with independent-particle optics (8 atoms, 180 k-points, 1,440-point k-mesh for the optics, 130 bands): 79 s on 16 vCPUs (Intel Xeon).", "r²SCAN single point with independent-particle optics (8 atoms, 140 k-points, 70-point k-mesh for the optics, 130 bands, k·p interpolation between the k-points): 50 s on 4 vCPUs (AMD EPYC).", "Together these used 21 vCPU-hours."]}}